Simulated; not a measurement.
{"formula": "LaPO4", "space_group": "P2_1/c", "property": "the elastic constants, and the bulk, shear and Young's moduli, in a hybrid", "method": {"name": "small strains in a hybrid, starting from the crystal as relaxed in r²SCANh", "program": "dft", "run_in": "r²SCANh", "as_run": ["The DFT code strained the relaxed crystal in r²SCANh. Its stresses are corrected for a coarse k-mesh by runs of r²SCAN."], "in_general": "The crystal is strained slightly along each independent direction, in the hybrid that relaxed it and its own magnetic order. Each cell's atoms are relaxed on a coarse k-mesh, and r²SCAN's change of stress on a fine one corrects for that, except in a magnetic or correlated insulator, or where a strain nearly closes r²SCAN's gap. The moduli are Hill's means at 0 K. The DFT code relaxes the crystal and each strained cell's atoms, and gives the stresses. Our own scripts combine them and fit the constants."}, "notes": ["The DFT code strained the relaxed crystal in r²SCANh. Its stresses are corrected for a coarse k-mesh by runs of r²SCAN."], "values": {"bulk_modulus_in_GPa": 118, "shear_modulus_in_GPa": 55, "Young's_modulus_in_GPa": 143}, "structure": {"cell": {"a": 6.502, "b": 7.085, "c": 8.285, "beta": 126.44}, "sites": [["La", "4e", 0.1821, 0.1599, 0.2827], ["P", "4e", 0.3075, 0.6637, 0.1953], ["O", "4e", 0.1171, 0.6697, 0.6195], ["O", "4e", 0.1957, 0.5078, 0.2505], ["O", "4e", 0.3287, 0.6074, 0.0266], ["O", "4e", 0.4194, 0.2149, 0.1294]], "relaxed_in": "r²SCANh", "starting_structure": "a measured one from the Crystallography Open Database"}, "notes_on_the_results": {"notes": ["Elastic constants in GPa (atoms relaxed under strains of about 1%, x along a and y in the plane of a and b): C₁₁ = 257, C₁₂ = 74.8, C₁₃ = 71.8, C₂₂ = 211, C₂₃ = 70.6, C₃₃ = 188, C₄₄ = 48.1, C₅₅ = 45.6, C₆₆ = 48.4, C₁₅ = −3.0, C₂₅ = −16.8, C₃₅ = −17.0, C₄₆ = −12.5.", "A polycrystal, by Hill's mean: bulk modulus 118 GPa, shear modulus 54.9 GPa, Young's modulus 143 GPa, Poisson's ratio 0.30.", "Held at the hybrid's lattice and not its own, and with its atoms relaxed, r²SCAN gives a bulk modulus of 119 GPa and a shear modulus of 54.5 GPa."]}, "run_times": {"this_calculation": ["r²SCAN relaxation in a fixed cell for the elastic constants, 9 runs (24 atoms, 60 k-points): from 27 s to 41 s (both of those: 6 steps) on 16 vCPUs (AMD EPYC), summing to 5.0 min.", "r²SCANh relaxation in a fixed cell for the elastic constants, 8 runs (24 atoms, 12 k-points): from 2.0 min (5 steps) to 4.2 min (4 steps) on 16 vCPUs (AMD EPYC), summing to 20 min.", "r²SCAN single point for the elastic constants, 12 runs (24 atoms): from 8 s (12 k-points) to 19 s (60 k-points) on 4 vCPUs (AMD EPYC), summing to 2.4 min.", "r²SCAN single point for the elastic constants, 4 runs (24 atoms, 60 k-points): 6 to 12 s each on 16 vCPUs, summing to 37 s.", "Together these used 7.0 vCPU-hours."]}}